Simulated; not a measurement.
{"formula": "NiSiAsP2", "space_group": "Cm", "property": "orbital make-up of the electronic states", "method": {"name": "r²SCAN, with Löwdin's projections of the states", "program": "our DFT code", "known_error": "In our tests on 61 crystals, our DFT code and VASP agreed within 0.05 eV on a centre and 1 point on a share nine times in ten, but another choice of orbitals often changes a share by 10 to 60% of itself, and typically moves a centre by 0.1 eV, or by 0.3 for an early metal's d and 0.7 for a metal's p."}, "notes": ["Our DFT code projects the states on free atoms' orbitals, made orthogonal by Löwdin's method, and our own script averages over energy, so counts and shares are approximate.", "A shell's centre is the mean energy of the middle 80% of its filled states, over all its element's atoms, and its marks are the means around their 10% and 90% points. Its count includes its share of the bonds, so a formally empty shell has one too.", "Energies are from the Fermi level, and states are counted down to −12 eV, or −17 for Si 3p, As 4s, As 4p and P 3p. A shell may have gaps between its marks, so its centre is a mean and needn't be a level. Weight in a distant band can pull a mark far out, and the centre too.", "Densities of states are of both spins, and are converged to about 5%, except beside narrow peaks and in dips. Those at the Fermi level are averaged over about 0.1 eV, so beside a steep edge they take in its tail.", "The rest of the states lies in shells that aren't named, such as most elements' outer s, or in no orbital, as between the atoms. Most metals' empty p shells aren't projected on, so their neighbours' counts and shares take in part of that weight."], "structure": {"cell": {"a": 10.098, "b": 3.612, "c": 4.716, "beta": 108.14}, "sites": [["Ni", "2a", 0, 0, 0], ["Si", "2a", 0.2233, 0, 0.3085], ["As", "2a", 0.7679, 0, 0.6555], ["P", "2a", 0.4413, 0, 0.2543], ["P", "2a", 0.5525, 0, 0.7486]], "relaxed_in": "r²SCAN", "starting_structure": "a calculated one from the Alexandria database"}, "values": {"filled_shells": {"Ni 3d": {"electrons_per_atom": 8.8, "centre_eV": -3.19, "lower_mark_eV": -4.8, "upper_mark_eV": -1.9}, "Si 3p": {"electrons_per_atom": 2.6, "centre_eV": -5.01, "lower_mark_eV": null, "upper_mark_eV": -2.0}, "As 4s": {"electrons_per_atom": 1.6, "centre_eV": -11.92, "lower_mark_eV": -14.7, "upper_mark_eV": -5.6}, "As 4p": {"electrons_per_atom": 3.4, "centre_eV": -4.68, "lower_mark_eV": -9.6, "upper_mark_eV": -2.0}, "P 3p": {"electrons_per_atom": 3.5, "centre_eV": -4.72, "lower_mark_eV": -9.6, "upper_mark_eV": -1.8}}, "states_at_the_fermi_level_per_eV_per_atom": 0.31, "mean_states_per_eV_per_atom_in_ranges_from_the_fermi_level": {"−1.5 to 0 eV": 0.19, "−0.3 to 0 eV": 0.29, "0 to 0.3 eV": 0.34, "0 to 1.5 eV": 0.38}, "shares_at_the_fermi_level_percent": {"Ni 3d": 35, "P 3p": 28, "Si 3p": 8, "As 4p": 6, "As 4s": 4, "the rest": 20}, "states_at_the_fermi_level_per_eV_per_atom_of_its_element": {"Ni 3d": 0.54, "Si 3p": 0.12, "As 4s": 0.058, "As 4p": 0.093, "P 3p": 0.22}}, "ground_state": {"method": "r²SCAN", "program": "our DFT code", "energy_above_hull_meV_per_atom": 103, "magnetic_order": "none"}, "notes_on_the_results": {"notes": ["Part of Si 3p lies far down, among the s bands, which pull its lower mark down to −12.3 eV, so that isn't given as a value.", "Within 1.5 eV of the Fermi level the density of states, per eV and atom and averaged over about 0.1 eV, is highest (0.46) at +1.25 eV. Within 1.5 eV of the Fermi level it is lowest (0.074) at −0.95 eV."]}, "run_times": {"this_property": ["Our DFT code, r²SCAN single point with density of states (5 atoms, 968 k-points, 5,415-point k-mesh for the density of states): 68 s on 16 vCPUs (Intel Xeon)."]}}